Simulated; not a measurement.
{"formula": "SrGaF5", "space_group": "P2_12_12_1", "property": "refractive index and optical absorption", "method": {"name": "r²SCAN by independent particles, moved to HSE06's gap, without excitons, local fields, phonons or spin–orbit coupling", "program": "dft", "known_error": "In our tests on 54 crystals with direct gaps over 1.2 eV, it missed the refractive index measured below the gap by 3% on average, while Abbe numbers were about a quarter too high, and absorption near the edge was often only half the measured."}, "notes": ["The onsets rest on HSE06's gap, which is too narrow in such halides, and leave out excitons, which lower a real edge and so take back part of that error. In our tests on five, that gap lay from 1.5 eV under the measured edge of absorption to 0.3 above it.", "The remaining notes are on the crystal's structure and ground state.", "The gap of a halide in r²SCAN is typically 25 to 35% too narrow, by our tests."], "structure": {"cell": {"a": 4.999, "b": 5.457, "c": 13.466}, "sites": [["Sr", "4a", 0.2445, 0.1486, 0.1571], ["Ga", "4a", 0.1881, 0.1407, 0.4101], ["F", "4a", 0.0363, 0.8708, 0.4707], ["F", "4a", 0.061, 0.8555, 0.018], ["F", "4a", 0.0707, 0.64, 0.1921], ["F", "4a", 0.099, 0.0503, 0.8263], ["F", "4a", 0.1705, 0.5786, 0.8547]], "relaxed_in": "r²SCAN", "starting_structure": "a guess, made by putting other elements into another crystal's structure, and relaxing or resizing it with learned potentials"}, "values": {"refractive_index_at_long_wavelengths": 1.47, "electronic_permittivity": 2.15, "refractive_index_at_589_nm": 1.47, "refractive_index_at_589_nm_by_polarisation": {"along a": 1.47, "along b": 1.47, "along c": 1.48}, "birefringence_at_long_wavelengths": 0.006, "birefringence_at_589_nm": 0.006, "abbe_number": 110, "onset_of_direct_absorption_at_1_per_μm_eV": 8.6, "onset_above_band_gap_eV": 0.21, "onset_of_direct_absorption_at_10_per_μm_eV": 9.34, "direct_absorption_at_589_nm_per_μm": 0, "efficiency_of_an_ideal_solar_cell_0.5_μm_thick_by_direct_absorption_percent": 0.0}, "ground_state": {"method": "r²SCAN", "program": "dft", "energy_above_hull_meV_per_atom": 16, "magnetic_order": "none"}, "notes_on_the_results": {"notes": ["Every transition is moved up by 1.45 eV, which makes the least direct gap 8.39 eV, as in HSE06. That is also its band gap.", "The transition across r²SCAN's least direct gap, at Γ, is weak: its Kane energy 2|p|²/m is 0.43 eV, as a mean over polarisations (1.3 along a, 0.00 along b and 0.00 along c). That is summed over the 2 transitions within about 0.03 eV of the lowest. The first transition at that point whose mean Kane energy is 1 eV or more lies 0.26 eV higher.", "Some polarisation reaches 1 per μm at 8.48 eV, and at 8.62 eV all of them do, a spread of 0.14 eV. By axis, it is first reached at 8.48 eV along a, 8.61 eV along b and 8.62 eV along c.", "Up to 15 eV, the mean ε₂, smoothed by 0.1 eV, has a peak of 2.5 at 13.3 eV.", "The remaining notes are on the crystal's structure and ground state.", "The crystal lies 16 meV per atom above another structure of this formula, one built by analogy with a form of SrAlF₅, in space group P2_1/c."]}, "run_times": {"this_property": ["HSE06 single point with band energies (28 atoms, 18 k-points, bands at 7 k-points): 39 s on 16 vCPUs (AMD EPYC).", "r²SCAN single point with independent-particle optics (28 atoms, 60 k-points, 30-point k-mesh for the optics, 228 bands, k·p interpolation between the k-points): 2.4 min on 4 vCPUs (AMD EPYC).", "r²SCAN single point with independent-particle optics (28 atoms, 60 k-points, 1 k-point for the optics, 81 empty bands): 75 s on 4 vCPUs (AMD EPYC).", "Together these used 25 vCPU-minutes."]}}